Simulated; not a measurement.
{"formula": "Sr2GeO4", "space_group": "Pnma", "property": "relaxed structure and formation energy", "method": {"name": "r²SCAN", "program": "dft", "known_error": "On oxides and halides in our tests, it missed measured formation enthalpies by 0.07 eV per atom and volumes by 1% on average. Its competing phases and elements may have used any of our builds. Put on one zero, their energies agreed within 0.13 meV per atom in nine of ten, but about one magnetic run in fifty ended in another state."}, "notes": ["The hull is built from a list of measured and predicted phases of these elements, in the same method. Most of those were relaxed by a learned potential and then loosely by DFT, which in a few left the potential's cell as it was.", "A label such as Sr1 counts that element's sites, in the structure's order.", "The formation energy is relative to fcc Sr (ferromagnetic in r²SCAN, unlike the real metal; the moments lower that metal by about 8 meV per Sr atom), diamond Ge and O₂ molecules.", "The gap in r²SCAN is typically 20 to 30% too narrow, by our tests."], "caution": "Some of these results are doubtful; see the notes after them.", "values": {"formation_energy_eV_per_atom": -2.723, "energy_above_hull_meV_per_atom": 23, "cohesive_energy_eV_per_atom": 5.41, "band_gap_eV": 4.61, "gap_is_direct": true, "least_direct_gap_eV": 4.61, "density_g_per_cm3": 4.96, "volume_Å3_per_atom": 14.9, "magnetic_order": "none", "dimensions_of_bonding": 3, "is_polar": false, "nearest_neighbours_Å": {"Ge–O": 1.73, "Sr–O": 2.34}, "neighbours": {"Sr1": "9 O (7 at 2.51 to 2.70 and 2 at 3.17 Å)", "Sr2": "10 O (1 at 2.34, 7 at 2.65 to 3.01 and 2 at 3.38 Å) and 3 Ge (1 at 3.11 and 2 at 3.36 Å) [1 more O at 3.93 Å]", "Ge": "4 O (1 at 1.73, 2 at 1.75 and 1 at 1.78 Å) [GeO₄ tetrahedron, angles 104 to 113°]", "O1": "1 Ge at 1.78 Å and 5 Sr at 2.57 to 2.89 Å", "O2": "1 Ge at 1.73 Å and 4 Sr (1 at 2.34, 1 at 2.70 and 2 at 3.17 Å)", "O3": "1 Ge at 1.75 Å and 5 Sr (3 at 2.51 to 2.65, 1 at 3.01 and 1 at 3.38 Å)"}, "shortest_distances_of_other_pairs_Å": {"Sr–Sr": 3.65}, "lowest_mixture_of_other_formulas": [{"formula": "Sr3GeO5", "space_group": "P4/ncc", "share_of_atoms": 0.643, "formation_energy_eV_per_atom": -2.791, "structure_is_from": "the Materials Project"}, {"formula": "SrGeO3", "space_group": "P-1", "share_of_atoms": 0.357, "formation_energy_eV_per_atom": -2.521, "structure_is_from": "the Materials Project"}], "energy_above_that_mixture_meV_per_atom": -28}, "structure": {"cell": {"a": 7.181, "b": 5.753, "c": 10.102}, "sites": [["Sr", "4c", -0.0021, 0.25, 0.199], ["Sr", "4c", 0.1472, 0.25, 0.563], ["Ge", "4c", 0.2144, 0.25, 0.9216], ["O", "4c", 0.3214, 0.25, 0.0801], ["O", "4c", 0.4736, 0.25, 0.5676], ["O", "8d", 0.1971, 0.5004, 0.3452]], "relaxed_in": "r²SCAN", "before_relaxation": {"source": "a guess, made by putting other elements into another crystal's structure, and relaxing or resizing it with learned potentials", "space_group": "Pnma", "cell": {"a": 7.17, "b": 5.758, "c": 10.106}, "sites": [["Sr", "4c", 0.0001, 0.25, 0.1981], ["Sr", "4c", 0.1465, 0.25, 0.5632], ["Ge", "4c", 0.2132, 0.25, 0.9199], ["O", "4c", 0.3251, 0.25, 0.0769], ["O", "4c", 0.4725, 0.25, 0.5653], ["O", "8d", 0.2008, 0.5012, 0.3414]]}}, "notes_on_the_results": {"notes": ["A learned potential took the relaxation's first steps, and DFT finished it. Its relaxation looked for no distortion of lower symmetry, except any that an order of spins or orbitals brings. A separate calculation of its harmonic phonons, in the same method, gave an imaginary mode. That may mean that the crystal would distort at 0 K. These values are for the structure as given.", "Through its 9 O, Sr1 shares faces with 8 Sr, edges with 2 Sr and 3 Ge, and corners with 5 Sr and 3 Ge. Through its 10 O, Sr2 shares faces with 8 Sr and 1 Ge, edges with 2 Sr and 3 Ge, and corners with 9 Sr and 1 Ge. Through its 4 O, Ge shares a face with 1 Sr, edges with 6 Sr, and corners with 4 Sr.", "The crystal lies 23 meV per atom above another structure of this formula, one from the Materials Project in space group Pna2_1. That structure has a formation energy of −2.746 eV per atom and 14.9 Å³ per atom, and is listed with 56 atoms in its primitive cell. On its own mesh of k-points, that structure's gap is 4.5 eV in r²SCAN. The Materials Project or the COD lists a sample in that space group.", "The relaxed crystal is itself among the listed phases, one built by analogy with a form of Sr₂SiO₄.", "No moments survive from a start with parallel spins.", "The band gap is direct, at Γ."]}, "run_times": {"relaxation_and_ground_state": ["The learned potential PET-MAD, first guess at the structure, which DFT may not use (28 atoms): 16 s on 4 vCPUs (Intel Xeon).", "r²SCAN single point (28 atoms, 24 k-points, spin-polarised): 33 s on 4 vCPUs (AMD EPYC).", "r²SCAN single point (28 atoms, 96 k-points): 13 s on 16 vCPUs (AMD EPYC).", "r²SCAN relaxation (28 atoms, 24 k-points, 4 steps): 13 s on 16 vCPUs (AMD EPYC).", "r²SCAN single point with band energies, 2 runs (28 atoms, 24 k-points): 8 s (bands at 14 k-points) and 19 s (bands at 57 k-points) on 16 vCPUs (AMD EPYC).", "Together these used 17 vCPU-minutes."]}}